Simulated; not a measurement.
{"material": "amorphous B₄₉H₃₀N₂₁ at 2.272 g/cm³", "nominal_atomic_percent": {"B": 49.0, "H": 30.0, "N": 21.0}, "how_its_cells_were_made": "Learned potentials (NEPs) cooled 6 melts of about 127 atoms (starting temperature 3300 to 4000 K) at 7.1 to 35 K/ps, at the stated density. Of several coolings of each, the amorphous one of lowest energy was annealed by the learned potential PET-MAD. The amorphous ones were 5 from NEP89. VASP, in r²SCAN+rVV10 without spin, then relaxed each glass's atoms at 0 K. Springs hindered gas molecules from forming while it was hot. The density is an input. So fast a quench leaves far more dangling bonds than a real film has, and the composition may really crystallise or unmix.", "remarks": ["Some of these results are doubtful; see the notes after them."], "cell": "Number 2 of 5. One cell's values scatter about the glass's.", "atoms_in_the_cell": {"B": 62, "H": 38, "N": 26}, "structure": {"method": "A learned potential's quench, last relaxed in r²SCAN+rVV10 by our DFT code.", "cubic_cell_side_angstrom": 9.221, "positions_angstrom": {"B": [[1.44, 9.22, 5.91], [3.71, 9.01, 8.58], [1.21, 1.94, 7.97], [1.45, 1.67, 6.22], [3.81, 0.46, 4.55], [0.94, 0.19, 8.62], [6.49, 7.06, 6.07], [9.11, 4.9, 0.84], [2.9, 4.74, 4.22], [1.02, 8.27, 7.27], [0.89, 6.38, 1.21], [2.2, 4.06, 1.66], [3.38, 1.25, 0.49], [9.09, 2.89, 8.28], [6.64, 4.57, 0.3], [4.21, 4.35, 9.02], [2.05, 7.93, 8.56], [5.41, 2.9, 1.77], [3.94, 0.27, 2.84], [7.98, 0.86, 0.22], [3.22, 1.69, 3.39], [3.48, 8.07, 3.69], [4.61, 7.89, 2.41], [4.18, 1.63, 8.26], [5.87, 5.95, 8.14], [7.56, 1.44, 4.05], [1.78, 5.02, 8.37], [7.92, 0.96, 6.9], [8.42, 4.95, 7.65], [6.99, 8.1, 8.33], [6.97, 0.51, 2.65], [3.07, 2.14, 6.97], [6.21, 8.25, 4.99], [1.09, 5.03, 5.92], [7.9, 2.98, 1.61], [6.27, 8.12, 3.11], [7.89, 5.17, 5.16], [5.21, 0.29, 5.77], [4.08, 3.05, 2.96], [3.5, 5.63, 6.48], [6.87, 2.31, 2.76], [4.39, 8.08, 5.22], [1.71, 1.44, 0.34], [7.57, 8.98, 4.14], [2.86, 0.8, 5.87], [5.46, 0.13, 2.01], [8.65, 2.46, 3.11], [8.36, 8.03, 1.31], [4.09, 0.57, 7.01], [5.74, 3.46, 3.38], [5.02, 7.24, 3.94], [0.51, 4.85, 3.43], [2.74, 2.53, 8.75], [6.93, 0.7, 5.52], [4.22, 1.6, 1.85], [2.37, 9.1, 0.5], [7.36, 5.07, 2.8], [2.8, 8.41, 6.93], [0.35, 0.62, 7.0], [0.85, 8.15, 3.16], [5.29, 5.68, 4.44], [6.58, 2.74, 4.81]], "H": [[5.25, 2.14, 8.38], [3.86, 5.15, 2.41], [9.07, 6.11, 0.47], [2.71, 7.11, 5.44], [1.17, 8.97, 4.84], [2.86, 6.42, 0.48], [5.61, 6.26, 0.07], [8.41, 7.11, 3.95], [8.56, 2.78, 6.21], [1.0, 1.77, 1.2], [4.76, 3.13, 4.14], [1.02, 0.1, 2.98], [3.49, 3.08, 6.38], [4.91, 4.29, 7.16], [0.3, 7.33, 7.12], [7.46, 3.6, 5.0], [2.22, 6.56, 3.19], [7.2, 2.58, 9.01], [4.57, 8.25, 8.89], [6.24, 4.96, 6.23], [8.92, 0.59, 1.99], [1.03, 2.47, 5.45], [5.45, 5.26, 2.35], [9.09, 7.97, 5.13], [6.23, 0.79, 8.21], [4.98, 1.07, 4.78], [2.04, 1.75, 3.42], [0.27, 1.72, 2.73], [5.85, 2.84, 5.77], [6.96, 7.3, 2.54], [7.58, 6.51, 0.14], [2.33, 8.58, 1.54], [1.84, 2.99, 1.91], [9.08, 0.09, 9.16], [7.21, 3.05, 7.07], [5.63, 0.0, 0.85], [4.35, 7.15, 1.49], [0.03, 3.32, 3.7]], "N": [[8.1, 2.36, 0.23], [0.98, 4.98, 1.92], [2.1, 5.18, 6.92], [2.13, 7.46, 3.64], [7.71, 4.57, 1.39], [5.94, 4.96, 3.19], [7.17, 0.37, 8.26], [2.76, 4.06, 0.07], [6.31, 7.19, 7.45], [5.34, 3.98, 0.65], [8.05, 0.24, 1.58], [4.57, 5.11, 7.69], [8.1, 2.57, 7.1], [7.06, 4.92, 8.2], [3.96, 5.08, 5.08], [8.85, 5.12, 6.26], [0.28, 7.48, 1.9], [8.78, 8.02, 4.16], [3.29, 4.38, 2.74], [1.94, 6.48, 0.01], [1.48, 4.83, 4.51], [0.25, 4.45, 8.62], [6.48, 5.64, 5.51], [7.62, 7.5, 0.21], [8.36, 5.29, 3.76], [3.45, 7.27, 6.16]]}}, "density": {"method": "It's an input.", "g_per_cm3": 2.27}, "pressure": {"method": "The static pressure at that density, in r²SCAN+rVV10 by our DFT code.", "known_error": "It was within 1.5 GPa of VASP's in 19 films. It depends on the quench, and isn't a prediction of a deposited film's stress.", "gpa": 7.8}, "thermal_conductivity": {"method": "Calculated by the harmonic theory of Allen and Feldman, in r²SCAN+rVV10 without spin, by our plane-wave PAW DFT code. That relaxed the cell's atoms again at its volume, to 0.003 eV/Å, and found its force constants by perturbation theory, at 500 eV and the k-point (¼, ¼, ¼). They were interpolated to 4×4×4 wavevectors, with the long-ranged forces of the Born charges. A mode's diffusivity sums its couplings to the others by the heat flux, and we gave that sum's delta function a Gaussian's standard deviation of 2.2 meV, which is four spacings of the lower half of the modes. The modes have Bose–Einstein statistics, and the structure is frozen at every temperature. Anharmonicity, the long free paths of sound waves, any electrons' heat and a film's interfaces are left out.", "known_error": "It failed its check, and can read far too low. For 17 films of silicon nitride, silicon and carbon at room temperature, it gave a median 0.7 of the measured value, and 0.4 to 1.0 for eight in ten. It told them apart no better than one constant does. Hydrogenated silicon came out at a third of the measured value, and a bulk diamond-like carbon at under a tenth. Three carbon films read 0.8 to 1.5 at room temperature, and 0.4 to 0.9 at 100 K.", "cautions": ["Some of these results are doubtful; see the notes after them."], "at_300_k_w_per_m_k": 1.48, "along_x_y_and_z_at_300_k_w_per_m_k": [1.6, 1.18, 1.67], "by_temperature_w_per_m_k": {"100 K": 0.424, "150 K": 0.739, "200 K": 1.03, "250 K": 1.28, "300 K": 1.48, "400 K": 1.77, "500 K": 1.96, "600 K": 2.08}, "notes_on_the_results": {"cautions": ["In this cell, halving or doubling the Gaussian changes the value at 300 K by 10%.", "In this cell, halving or doubling the Gaussian changes the value at 100 K by 30%."]}}, "dielectric_response": {"method": "Perturbation theory in r²SCAN+rVV10 by our DFT code, on a shifted 2×2×2 mesh, with the ions' part from the harmonic modes at Γ. One soft mode can dominate that part in a cell.", "known_error": "These weren't checked against measurements, and defect levels in a quenched cell's gap can inflate them. In 16 cells the electronic constant was a median 7% above that of a method in VASP, and the static one 11%.", "electronic_dielectric_constant": 5.83, "static_dielectric_constant": 9.71, "mean_born_charges_e": {"B": 0.84, "H": -0.03, "N": -1.97}}, "notes_on_the_results": {"remarks": ["1 of the 6 melts ended with crystallites or stacked layers, and is left out."]}, "run_times": ["r²SCAN+rVV10 relaxation, perturbation theory with a field and Allen–Feldman sums in our DFT code (126 atoms): 459 s on 16 vCPUs (AMD EPYC)."]}